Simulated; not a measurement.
{"formula": "ZnGa6Sn2", "space_group": "C2/m", "property": "Bader charges", "method": {"name": "r²SCAN, with Bader's analysis of the density", "program": "our DFT code", "known_error": "In our tests on over 100 crystals, our DFT code's and VASP's mean charges of an element differed by 0.01 e in the median, and by about 0.3 e at most, in perchlorates, where our DFT code's match a calculation with all the electrons."}, "notes": ["A Bader charge is not an oxidation state: in a salt it's usually smaller, and in an alloy it also counts how the atoms share the space.", "Our own script averages the atoms' charges, and gives any maximum of the density on a bond between two like atoms of a non-metal or metalloid to those atoms.", "Electrons between the atoms, as in an electride, count as an atom's unless the density has a maximum there.", "The values leave out spin–orbit coupling.", "The remaining notes are on the crystal's structure and ground state.", "r²SCAN puts grey tin, the reference for Sn, about 0.1 eV per atom too far below white tin, the metal (against the real difference in Mehl et al., arXiv:2010.07168). So a metal's formation energy can be about 0.1 eV too high for each Sn atom, as our fit to measured intermetallics also finds, with a wide scatter. That changes its energy above the hull only where elemental Sn is a competing phase."], "structure": {"cell": {"a": 13.092, "b": 6.931, "c": 4.369, "beta": 100.09}, "sites": [["Zn", "2a", 0, 0, 0], ["Ga", "4h", 0, 0.215, 0.5], ["Ga", "8j", 0.1585, 0.2237, 0.094], ["Sn", "4i", 0.3367, 0, 0.4227]], "relaxed_in": "r²SCAN", "starting_structure": "a calculated one from the Alexandria database"}, "values": {"mean_charges_e": {"Zn": -0.12, "Ga": 0.04, "Sn": -0.06}, "mean_basin_volumes_Å3": {"Zn": 15.7, "Ga": 20.7, "Sn": 27.5}}, "ground_state": {"method": "r²SCAN", "program": "our DFT code", "energy_above_hull_meV_per_atom": 136, "magnetic_order": "none"}, "run_times": {"this_property": ["Our DFT code, r²SCAN single point with Bader charges (9 atoms, 480 k-points): 14 s on 16 vCPUs (AMD EPYC)."]}}